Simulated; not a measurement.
{"formula": "Tl3OAt", "space_group": "P6_3/mmc", "property": "band gap", "method": {"name": "HSE06, without phonons or spin–orbit coupling, but for the values that name the coupling", "program": "dft", "known_error": "In our tests on ten halides of Tl or Pb, HSE06 without spin–orbit coupling missed the measured gap by 0.3 eV on average, either way."}, "notes": ["The change that spin–orbit coupling makes to the gap is from HSE06 made self-consistent with it.", "In our tests on five halides of Tl or Pb, HSE06's gap with the coupling was 0.4 to 1.0 eV narrower than the measured one.", "The remaining notes are on the crystal's structure and ground state.", "Nearly all the compounds of At from which the hull is built are copies of like elements' compounds, so a missing competing phase is likelier than usual.", "Spin–orbit coupling, left out unless a result names it, is strong in At. In our r²SCAN tests it raised four astatides' formation energies by 0.2 eV per At atom, lowered KAtF₄'s by as much, and narrowed the astatides' gaps by up to 0.9 eV.", "The ground state's two gaps alone don't show whether spin–orbit coupling has inverted the bands."], "structure": {"cell": {"a": 7.251, "c": 6.414}, "sites": [["Tl", "6h", 0.8417, 0.6834, 0.25], ["O", "2a", 0, 0, 0], ["At", "2c", "1/3", "2/3", 0.25]], "relaxed_in": "r²SCAN+rVV10", "starting_structure": "a guess, made by putting other elements into another crystal's structure, with its cell estimated from like compounds, by learned potentials and a fit to DFT's volumes"}, "values": {"band_gap_eV": 1.59, "gap_type": "direct", "valence_top_at": "M", "conduction_bottom_at": "M", "least_direct_gap_eV": 1.59, "band_gap_with_spin_orbit_eV": 1.27, "least_direct_gap_with_spin_orbit_eV": 1.27}, "ground_state": {"method": "r²SCAN+rVV10", "program": "dft", "energy_above_hull_meV_per_atom": 0, "band_gap_eV": 1.35, "band_gap_with_spin_orbit_eV": 1.06, "magnetic_order": "none"}, "run_times": {"this_property": ["HSE06 single point with band energies, 3 runs (10 atoms, bands at 2 k-points): from 24 s (3×3×3 k-mesh) to 49 s (80 k-points) on 16 vCPUs (Intel Xeon), summing to 97 s.", "HSE06+SOC single point with band energies (10 atoms, 36 k-points, bands at 1 k-point): 4.8 min on 32 vCPUs (Intel Xeon).", "Together these used 3.0 vCPU-hours."]}}